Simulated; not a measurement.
{"material": "amorphous Sb₈Te₈₂Se₁₀", "family": "selector and phase-change alloys", "design": {"base": "Te", "second": "Sb", "second_percent": 8, "third": "Se", "third_percent": 10, "fourth": null, "fourth_percent": 0}, "nominal_atomic_percent": {"Sb": 8.0, "Se": 10.0, "Te": 82.0}, "method": "One cell of this glass, which learned potentials quenched from the melt and DFT then relaxed. One cell's values scatter about the glass's. The melts were cooled under a load, which was chosen to bring six trial glasses near their measured densities. So fast a quench leaves more disorder than a real glass has, and the composition may really crystallise or unmix. VASP then calculated the cells in r²SCAN+rVV10 at one k-point, without spin. A cell counts as relaxed if no force is over 0.15 eV/Å. A learned potential proposes how the ions follow a strain or a field, and directions in which it slides are pinned. That can leave one cell's modulus a fifth too high. The moduli are Voigt's averages, an upper bound. Neighbours are counted within 0.4 Å of the sum of their covalent radii but not across four-membered rings, and their means are over the atoms. The mean bond length averages each kind of bond's median. The formation energy is from the elements' crystals and molecules, whose runs had their own cutoff and k-meshes, with no correction. The electrons' responses are plain r²SCAN's. The spectrum is of independent electrons on a finer mesh, with the empty bands raised by HSE06's shift. Tauc's line is fitted where α is 100,000 to 400,000 per cm. The index is at 1550 nm, from that spectrum alone. The index leaves out the defects' absorption, below the Tauc gap or under 0.25 eV in r²SCAN. A nearly gapless cell's index can be a fifth from the others'.", "check_against_measurements": {"summary": "Against measurements on chalcogenide films and glasses, this method's mean error, and its root-mean-square error in a change, were: density 3% low and 4% (32 cases, and 1 with no value); Young's modulus 14% low and 20% (32 cases); index 7% high and 11% (18 cases); dielectric constant κ 4% high and 24% (8 cases, and 2 with no value); Tauc gap 22% low and 29% (27 cases). Over amorphous materials of all sorts, they were 1% high and 2% for 50 bond lengths, and 1% high and 13% for 53 coordination numbers. Between like materials the Tauc gap did no better than predicting no change. There were too few cases to judge dielectric constant κ. No formation energy or thermal conductivity was compared.", "properties": {"density": {"bar": "met", "least_change_taken_as_resolved": "10%"}, "Young's modulus": {"bar": "missed, with an error in a change of 20%, against a bar of 13% and 44% for predicting no change", "least_change_taken_as_resolved": "22%"}, "refractive index": {"bar": "missed, with an error in a change of 11%, against a bar of 3.5% and 22% for predicting no change", "least_change_taken_as_resolved": "13%"}, "mean bond length": {"bar": "missed, with an error in a change of 2.7% among films, against a bar of 2% and 22% for predicting no change", "least_change_taken_as_resolved": "4%"}, "mean coordination number": {"bar": "missed, with an error in a change of 13% (15% among films), against a bar of 10% and 69% for predicting no change", "least_change_taken_as_resolved": "17%"}}, "failed": {"Tauc gap, between like materials": "an error in a change of 29%, against a bar of 9% and 24% for predicting no change"}}, "atoms_in_the_cell": {"Sb": 8, "Se": 10, "Te": 82}, "density_g_per_cm3": 5.717, "mean_coordination": 2.48, "mean_bond_length_angstrom": 2.844, "formation_energy_ev_per_atom": 0.094, "failures": ["It gave no elastic constants. The learned potential, which proposes the ions' moves, kept sliding into other minima."], "structure_from_the_learned_potential": {"cubic_cell_side_angstrom": 15.109, "positions_angstrom": {"Sb": [[5.774, 11.389, 1.439], [10.956, 5.542, 10.112], [1.784, 5.547, 1.822], [6.212, 12.289, 9.036], [4.848, 8.633, 3.406], [0.794, 0.372, 4.666], [12.013, 7.577, 13.577], [11.79, 3.45, 6.636]], "Se": [[11.23, 5.871, 7.266], [2.78, 2.738, 0.487], [5.918, 11.651, 12.832], [9.666, 2.588, 8.088], [2.891, 12.689, 10.419], [0.54, 9.136, 6.327], [11.308, 5.218, 12.782], [1.09, 7.915, 2.819], [3.49, 10.871, 2.83], [7.107, 9.872, 3.092]], "Te": [[5.165, 3.143, 9.219], [6.968, 11.822, 6.321], [3.534, 6.843, 11.041], [9.502, 3.932, 4.863], [0.489, 12.68, 4.533], [7.148, 2.465, 2.338], [3.692, 12.138, 14.086], [11.173, 11.925, 0.447], [3.29, 3.419, 11.417], [12.715, 13.064, 3.934], [13.295, 2.487, 9.357], [10.115, 6.67, 3.097], [6.6, 6.551, 5.185], [3.217, 9.621, 11.407], [0.882, 15.02, 7.469], [11.37, 8.389, 9.823], [1.154, 8.911, 13.751], [9.302, 0.247, 14.406], [10.096, 2.208, 2.803], [0.071, 0.003, 0.778], [2.242, 7.287, 5.859], [13.721, 8.307, 11.392], [8.374, 13.642, 10.145], [3.108, 11.13, 7.391], [6.057, 5.669, 1.361], [0.079, 11.904, 13.574], [14.388, 5.224, 14.918], [3.651, 12.844, 4.997], [4.591, 4.216, 13.949], [0.528, 4.098, 3.923], [5.914, 6.64, 12.73], [3.547, 3.522, 6.785], [0.646, 5.736, 8.536], [12.051, 4.054, 1.505], [13.14, 0.836, 4.539], [2.981, 0.091, 11.078], [9.839, 0.065, 6.853], [3.989, 5.099, 3.622], [3.972, 14.883, 7.062], [7.281, 2.312, 11.359], [14.826, 2.652, 13.881], [8.328, 5.915, 14.644], [13.643, 7.364, 6.844], [0.893, 2.769, 7.882], [4.016, 2.152, 2.665], [11.964, 9.582, 6.148], [10.335, 11.725, 9.007], [3.511, 14.443, 2.033], [6.58, 0.311, 5.994], [4.5, 7.855, 0.516], [12.268, 13.411, 9.995], [1.431, 9.479, 9.21], [12.878, 10.019, 3.59], [9.801, 8.985, 12.394], [10.664, 9.287, 1.742], [14.583, 8.427, 0.883], [7.433, 2.25, 14.573], [6.165, 14.912, 11.683], [6.983, 6.037, 8.465], [8.96, 8.008, 5.228], [13.089, 5.27, 3.775], [0.255, 12.52, 10.109], [6.375, 3.083, 6.148], [8.347, 8.532, 8.367], [6.508, 13.862, 2.6], [0.049, 0.017, 11.246], [0.334, 12.319, 1.212], [13.904, 5.044, 10.533], [12.602, 14.818, 7.463], [4.564, 8.922, 6.572], [8.05, 5.565, 10.996], [12.459, 11.045, 13.253], [3.429, 14.895, 14.307], [6.807, 9.766, 10.305], [9.716, 12.423, 5.658], [8.332, 8.853, 14.883], [1.501, 6.081, 13.051], [10.597, 2.164, 10.508], [12.373, 15.003, 0.814], [8.079, 11.905, 14.326], [9.279, 13.339, 2.968], [11.867, 1.743, 13.892]]}}, "structure_relaxed_by_dft": {"cubic_cell_side_angstrom": 15.257, "positions_angstrom": {"Sb": [[5.965, 11.524, 1.466], [11.139, 5.807, 10.282], [2.014, 5.67, 2.214], [6.008, 12.253, 8.976], [5.019, 8.802, 3.405], [0.575, 0.324, 4.792], [12.25, 7.576, 13.879], [11.877, 3.576, 6.454]], "Se": [[11.42, 5.967, 7.347], [2.92, 2.988, 0.708], [6.184, 11.705, 12.974], [9.768, 2.727, 7.919], [2.628, 12.7, 10.627], [0.571, 9.224, 6.629], [11.465, 5.269, 12.951], [1.302, 7.989, 3.322], [3.604, 10.919, 2.629], [7.301, 10.037, 3.17]], "Te": [[4.325, 3.569, 10.198], [6.93, 11.648, 6.341], [3.94, 6.88, 11.109], [9.529, 3.914, 4.733], [0.272, 12.762, 4.662], [7.38, 2.555, 2.036], [4.068, 12.377, 14.249], [11.552, 12.045, 0.458], [2.611, 3.071, 12.314], [12.693, 13.134, 4.047], [13.489, 2.495, 9.26], [10.37, 6.94, 3.236], [6.919, 6.769, 5.281], [3.425, 9.602, 11.7], [0.839, 15.123, 7.603], [12.057, 8.697, 10.043], [1.433, 8.95, 14.289], [9.419, 0.346, 14.123], [10.341, 2.49, 2.513], [0.015, 15.24, 0.763], [2.287, 7.468, 5.977], [14.204, 8.154, 11.786], [8.187, 13.46, 10.24], [3.033, 11.359, 7.214], [6.305, 5.729, 1.269], [0.265, 11.933, 13.839], [14.974, 5.167, 15.088], [3.429, 13.021, 4.877], [4.568, 4.284, 14.382], [0.479, 4.002, 3.969], [6.368, 6.583, 12.823], [3.253, 3.688, 6.208], [0.664, 5.754, 8.614], [12.275, 4.385, 1.422], [13.051, 0.736, 4.673], [2.324, 15.224, 11.272], [9.809, 15.199, 6.937], [4.262, 5.268, 3.967], [3.791, 15.222, 6.694], [6.66, 2.366, 11.128], [14.892, 2.65, 13.864], [8.606, 5.967, 14.906], [13.797, 7.337, 6.873], [1.019, 2.675, 8.192], [4.349, 2.096, 2.789], [12.22, 9.677, 6.235], [10.062, 11.698, 9.122], [3.597, 14.797, 1.868], [6.188, 0.821, 5.191], [4.72, 7.95, 0.552], [11.988, 13.384, 10.225], [1.671, 9.516, 9.452], [13.114, 10.112, 3.682], [10.181, 9.016, 12.51], [10.875, 9.516, 1.837], [14.966, 8.405, 1.148], [7.409, 2.172, 14.485], [5.424, 14.991, 11.409], [7.206, 6.024, 8.17], [9.258, 8.295, 5.369], [13.341, 5.485, 3.787], [0.147, 12.115, 10.278], [5.897, 3.103, 6.864], [8.54, 8.457, 8.764], [6.712, 14.046, 2.579], [14.791, 14.801, 11.256], [0.382, 12.502, 1.341], [14.049, 5.015, 10.562], [12.402, 14.785, 7.75], [4.684, 9.24, 6.54], [7.94, 5.17, 10.916], [12.818, 11.08, 13.456], [4.129, 15.168, 14.19], [6.432, 9.615, 10.128], [9.737, 12.512, 5.762], [8.598, 9.126, 14.934], [1.601, 6.251, 13.072], [10.719, 2.692, 10.34], [12.452, 15.164, 0.445], [8.318, 12.012, 14.441], [9.403, 13.447, 3.055], [11.978, 2.034, 13.923]]}}, "run_times": ["melt and quench on a learned NEP in LAMMPS, and an anneal on PET-MAD-S 1.6, 6 runs (100 atoms): 647 to 1,636 s each on 4 vCPUs (AMD EPYC, Intel Xeon).", "r²SCAN+rVV10 relaxation in VASP, 6 runs (100 atoms): 964 to 2,882 s each on 16 vCPUs (AMD EPYC, Intel Xeon).", "a step, with no result, 4 runs: 64 to 170 s each on 16 vCPUs (AMD EPYC, Intel Xeon).", "r²SCAN+rVV10 elastic constants in VASP, 5 runs (100 atoms): 952 to 2,715 s each on 16 vCPUs (AMD EPYC, Intel Xeon).", "HSE06 levels in VASP, 4 runs (100 atoms): 190 to 353 s each on 16 vCPUs (AMD EPYC, Intel Xeon).", "r²SCAN optical spectrum in VASP, 4 runs (100 atoms): 480 to 663 s each on 16 vCPUs (AMD EPYC, Intel Xeon).", "r²SCAN+rVV10 elastic constants in VASP, with no result: 329 s on 16 vCPUs (AMD EPYC)."]}